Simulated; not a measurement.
{"formula": "SrMgGe3", "space_group": "Cmcm", "property": "relaxed structure and formation energy", "method": {"name": "r²SCAN", "program": "dft", "known_error": "On alloys and other crystals with few anions or none in our tests, it missed measured formation enthalpies by 0.05 eV per atom and volumes by 1.5% on average. Its competing phases and elements may have used any of our builds. Put on one zero, their energies agreed within 0.13 meV per atom in nine of ten, but about one magnetic run in fifty ended in another state."}, "notes": ["A learned potential took the relaxation's first steps, and DFT finished it. No distortion of lower symmetry was looked for, except any that an order of spins or orbitals brings, so the crystal may be unstable against one.", "The hull is built from a list of measured and predicted phases of these elements, in the same method. Most of those were relaxed by a learned potential and then loosely by DFT, which in a few left the potential's cell as it was.", "The states at the Fermi level are averaged over about 0.1 eV.", "A label such as Ge1 counts that element's sites, in the structure's order.", "The formation energy is relative to fcc Sr (ferromagnetic in r²SCAN, unlike the real metal; the moments lower that metal by about 8 meV per Sr atom), hcp Mg and diamond Ge.", "Our list of phases has no other structure of this formula, so none was compared."], "structure": {"cell": {"a": 4.333, "b": 27.116, "c": 3.993}, "sites": [["Sr", "4c", 0, 0.0809, 0.25], ["Mg", "4c", 0, 0.7948, 0.25], ["Ge", "4c", 0, 0.3633, 0.25], ["Ge", "4c", 0, 0.4736, 0.25], ["Ge", "4c", 0, 0.6947, 0.25]], "relaxed_in": "r²SCAN", "before_relaxation": {"source": "a calculated one from the Alexandria database", "space_group": "Cmcm", "cell": {"a": 4.339, "b": 26.959, "c": 4.101}, "sites": [["Sr", "4c", 0, 0.0813, 0.25], ["Mg", "4c", 0, 0.7953, 0.25], ["Ge", "4c", 0, 0.365, 0.25], ["Ge", "4c", 0, 0.4729, 0.25], ["Ge", "4c", 0, 0.6939, 0.25]]}}, "values": {"formation_energy_eV_per_atom": -0.354, "energy_above_hull_meV_per_atom": 95, "cohesive_energy_eV_per_atom": 3.38, "band_gap_eV": 0.0, "states_at_fermi_level_per_eV_per_atom": 0.29, "unenhanced_sommerfeld_coefficient_mJ_per_K2_per_mol_of_atoms": 0.67, "density_g_per_cm3": 4.67, "volume_Å3_per_atom": 23.46, "magnetic_order": "none", "dimensions_of_bonding": 3, "is_polar": false, "nearest_neighbours_Å": {"Ge–Ge": 2.46, "Mg–Ge": 2.71, "Sr–Ge": 3.3}, "neighbours": {"Sr": "10 Ge (4 at 3.30, 4 at 3.31 and 2 at 3.63 Å) [2 more Ge at 3.77 Å]", "Mg": "7 Ge (1 at 2.71, 2 at 2.85 and 4 at 2.96 Å)", "Ge1": "3 Ge (2 at 2.54 and 1 at 2.99 Å, the nearest two 104° apart), 2 Mg at 2.85 Å and 4 Sr at 3.31 Å", "Ge2": "3 Ge (2 at 2.46 and 1 at 2.99 Å, the nearest two 109° apart) and 6 Sr (4 at 3.30 and 2 at 3.63 Å)", "Ge3": "2 Ge at 2.54 Å and 5 Mg (1 at 2.71 and 4 at 2.96 Å)"}, "shortest_distances_of_other_pairs_Å": {"Mg–Mg": 3.82, "Sr–Mg": 3.92, "Sr–Sr": 3.99}, "lowest_mixture_of_other_formulas": [{"formula": "SrGe2", "space_group": "P-3m1", "share_of_atoms": 0.6, "formation_energy_eV_per_atom": -0.572, "structure_is_from": "the Materials Project"}, {"formula": "Mg2Ge", "space_group": "Fm-3m", "share_of_atoms": 0.3, "formation_energy_eV_per_atom": -0.351, "structure_is_from": "the Materials Project"}, {"formula": "Ge", "share_of_atoms": 0.1}], "energy_above_that_mixture_meV_per_atom": 95}, "notes_on_the_results": {"notes": ["No moments survive from a start with parallel spins."]}, "run_times": {"relaxation_and_ground_state": ["The learned potential PET-MAD, first guess at the structure, which DFT may not use (10 atoms): 12 s on 4 vCPUs (AMD EPYC).", "r²SCAN single point, 4 runs (10 atoms): from 9 s (140 k-points, light settings) to 22 s (384 k-points) on 4 vCPUs (AMD EPYC), summing to 62 s.", "r²SCAN relaxation, 2 runs (10 atoms): 15 s (168 k-points, 8 steps) and 17 s (384 k-points, 6 steps) on 16 vCPUs (AMD EPYC).", "r²SCAN single point with band energies (10 atoms, 196 k-points, bands at 168 k-points): 15 s on 16 vCPUs (AMD EPYC).", "Together these used 17 vCPU-minutes."]}}